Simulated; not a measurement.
{"formula": "C18H13AuFP", "space_group": "P-1", "property": "effective masses", "method": {"name": "r²SCAN+rVV10 without spin–orbit coupling or phonons, as the bare bands' conductivity masses, averaged over each edge's carriers at 300 K", "program": "The DFT code and BoltzTraP2 26.3.1"}, "notes": ["A carrier's mass is the harmonic mean over directions.", "The distance to the next band is the least at one k-point, among the states within 0.1 eV of the edge.", "A density-of-states mass gives the effective density of states at 300 K, and can lie under the conductivity mass where a band isn't parabolic.", "Spin–orbit coupling on its heavy atoms can change the masses markedly.", "Coordinates of k are in the reciprocal axes of the conventional cell.", "The remaining notes are on the crystal's structure and ground state.", "In a crystal of molecules, the gap in r²SCAN+rVV10 was typically 35 to 45% narrower than by G₀W₀ in our tests."], "caution": "Some of these results are doubtful; see the notes after them.", "structure": {"cell": {"a": 9.147, "b": 9.649, "c": 10.041, "alpha": 87.78, "beta": 79.12, "gamma": 55.77}, "sites": [["Au", "2i", 0.1457, 0.3788, 0.0653], ["C", "2i", 0.0473, 0.3394, 0.3636], ["C", "2i", 0.0186, 0.5701, 0.7465], ["C", "2i", 0.0577, 0.6552, 0.5151], ["C", "2i", 0.122, 0.8116, 0.1807], ["C", "2i", 0.1389, 0.9421, 0.206], ["C", "2i", 0.2085, 0.4588, 0.7236], ["C", "2i", 0.2442, 0.5486, 0.4989], ["C", "2i", 0.3269, 0.0938, 0.6481], ["C", "2i", 0.3367, 0.118, 0.7814], ["C", "2i", 0.3348, 0.9529, 0.6082], ["C", "2i", 0.2751, 0.6471, 0.1545], ["C", "2i", 0.3583, -0.0021, 0.8727], ["C", "2i", 0.3552, 0.8342, 0.6999], ["C", "2i", 0.3688, 0.8561, 0.8321], ["C", "2i", 0.3198, 0.4488, 0.6022], ["C", "2i", 0.3085, 0.9091, 0.2035], ["C", "2i", 0.4445, 0.614, 0.1503], ["C", "2i", 0.4623, 0.7451, 0.1742], ["P", "2i", 0.3108, 0.3058, 0.8458], ["H", "2i", -0.0051, 0.732, 0.4352], ["H", "2i", -0.0097, 0.8373, 0.1813], ["H", "2i", 0.0204, 0.0704, 0.227], ["H", "2i", 0.2616, 0.5445, 0.1368], ["H", "2i", 0.3229, 0.9376, 0.5051], ["H", "2i", 0.31, 0.1853, 0.5757], ["H", "2i", 0.3623, 0.0178, 0.9771], ["H", "2i", 0.3581, 0.726, 0.6688], ["H", "2i", 0.3838, 0.7657, 0.9054], ["H", "2i", 0.3292, 0.5412, 0.4045], ["H", "2i", 0.3207, 1.0115, 0.2228], ["H", "2i", 0.4652, 0.3619, 0.5881], ["H", "2i", 0.436, 0.5137, 0.8722], ["F", "2i", 0.2294, 0.2362, 0.3529]], "relaxed_in": "r²SCAN+rVV10", "starting_structure": "a measured one from the Crystallography Open Database"}, "values": {"electron_mass_mₑ": 2.5, "electron_masses_by_direction_mₑ": {"at 18° from [1−11]": 1.8, "at 23° from [11−1]": 2.4, "at 17° from the normal to the ac plane": 4.4}, "electron_density_of_states_mass_mₑ": 3.2, "effective_density_of_conduction_states_at_300_K_per_cm3": 1.4e+20, "conduction_bottom_at": "near k = (0.31, 0.63, 0.34)", "distance_to_the_next_conduction_band_eV": 0.08, "hole_mass_mₑ": 15, "hole_masses_by_direction_mₑ": {"at 19° from the normal to the bc plane": 7.9, "at 18° from [11−1]": 22, "at 16° from the normal to the ab plane": 46}, "hole_density_of_states_mass_mₑ": 8.0, "effective_density_of_valence_states_at_300_K_per_cm3": 5.7e+20, "valence_top_at": "zone-boundary point k = (0, 0, 0.5)", "distance_to_the_next_valence_band_eV": 0.5}, "ground_state": {"method": "r²SCAN+rVV10", "program": "dft", "energy_above_hull_meV_per_atom": 217, "magnetic_order": "none"}, "notes_on_the_results": {"notes": ["The remaining notes are on the crystal's structure and ground state.", "The crystal's relaxation moved far from the starting structure."], "on_the_method": {"known_error": "We have no test on crystals of molecules or on bands as narrow as its holes', whose masses depend strongly on the functional, and whose real carriers often hop as small polarons."}}, "run_times": {"this_property": ["r²SCAN+rVV10 single point with band energies, 6 runs (68 atoms, 18 k-points): from 8 s (bands at 1 k-point) to 2.1 min (bands at 287 k-points) on 16 vCPUs, summing to 4.9 min.", "BoltzTraP2, band interpolation and Boltzmann transport (68 atoms, 6 bands, 512 irreducible k-points): 4 s on 4 vCPUs (Intel Xeon).", "Together these used 79 vCPU-minutes."]}}